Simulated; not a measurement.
{"formula": "LaAu3Sn", "space_group": "Cmcm", "property": "optical response and colour of a metal", "method": {"name": "r²SCAN", "program": "dft", "known_error": "In our tests on 21 metals, its reflectance near 633 nm missed the measured one by 4 percentage points in the median, but by 19 to 28 in copper, TiN and AuAl₂, and in an earlier test by 38 in VN."}, "notes": ["The spectrum is that of independent particles, without local fields or spin–orbit coupling. The free electrons' damping isn't calculated, but taken as 0.1 eV. The transitions between bands are smeared by 0.1 eV, and their lifetimes, which would smooth peaks and dips, are left out.", "A reflectance is a flat surface's at normal incidence, and the colour is that of its mirror reflection in daylight. They and ε are means over polarisations. The film is free-standing and has that mean ε, and the sunlight is AM1.5G. The sphere is far smaller than the wavelength, and a value for a range is a mean over photon energy.", "r²SCAN puts the filled d bands of Au too high, so any transitions from them begin too low, in a true metal by some tenths of an eV. r²SCAN misplaces the f levels of La, so the transitions from or to them are unreliable.", "The lowest plasmon is taken as the first energy at which ε₁ rises through zero with an ε₂ under 2, or under 5 if that zero is sharp. The strongest peak of energy loss can lie far higher. Over 8 eV ε₁ often grazes zero, so the plasmon can be many eV wide, and another zero could have counted. Its energy hasn't been tested against measurement."], "values": {"unscreened_plasma_energy_of_free_electrons_eV": 4.91, "least_unscreened_plasma_energy_over_polarisations_eV": 3.7, "polarisation_of_plasmon_and_onset": "along c", "lowest_plasmon_eV": 11.6, "interband_onset_eV": null, "reflectance_percent": {"450 nm": 55, "550 nm": 62, "633 nm": 65, "650 nm": 65}, "permittivity_at_633_nm": {"ε1": -8.4, "ε2": 18}, "interband_ε2": {"0.5 eV": 85, "0.75 eV": 58, "1 eV": 36, "1.25 eV": 25, "1.5 eV": 19, "2 eV": 17, "3 eV": 8.9, "5 eV": 6.7}, "plasmonic_quality_−ε1/ε2_at_633_nm": 0.46, "colour_CIELAB": {"L*": 83, "a*": 1, "b*": 6, "C*": 6}, "sunlight_absorbed_by_an_opaque_piece_percent": 33, "daylight_through_a_10_nm_film_percent": 27, "width_of_hyperbolic_range_eV": 0.0, "absorption_of_a_small_sphere_in_water_um2_per_um3": {"400 to 700 nm": 22, "700 to 1350 nm": 4.6}, "mean_interband_ε2_from_800_to_2500_nm": 42}, "structure": {"cell": {"a": 3.837, "b": 27.299, "c": 4.475}, "sites": [["La", "4c", 0, 0.0792, 0.25], ["Au", "4c", 0, 0.3718, 0.25], ["Au", "4c", 0, 0.4715, 0.25], ["Au", "4c", 0, 0.6927, 0.25], ["Sn", "4c", 0, 0.7941, 0.25]], "relaxed_in": "r²SCAN", "starting_structure": "a calculated one from the Alexandria database"}, "ground_state": {"method": "r²SCAN", "program": "dft", "energy_above_hull_meV_per_atom": 71, "magnetic_order": "none"}, "notes_on_the_results": {"notes": ["The free electrons' plasma energy is 4.91 eV (5.1 along a, 3.7 along b and 5.7 along c). The plasmon is given for light polarised along c, where the crystal conducts best. That polarisation's ε₁ first rises through zero at 3.79 eV, but with an ε₂ of 7.3 that is too damped to count as a plasmon. The lowest zero that is sharp, or has little loss, is the plasmon at 11.60 eV.", "For light polarised along c, the ε₂ of the transitions between bands is already over 1 at 0.3 eV, the lowest energy that is looked at, so no onset is given. A clear window, in which it stays under 1 just above the plasmon, is looked for only where the plasmon lies under 5 eV.", "At 633 nm, depending on the polarisation, it reflects 70% along a, 61% along b and 66% along c, a contrast of 9 points.", "The absorption of a small sphere of it in water has no strong, clear peak between 0.5 and 5 eV, but rises to 71 μm² per μm³ by 5 eV. The sphere's plasmon needs ε₁ near −3.5 and a small ε₂.", "From 4.51 eV to 4.83 eV, ε₁ is negative for one polarisation and positive for another, and that is the widest of several such stretches. But to count as hyperbolic it has to be larger in size than ε₂ in both, and no such range is 0.05 eV wide. Within that stretch it comes nearest at 4.64 eV, where ε is −1.2 + 6.7i along a, −1.6 + 6.5i along b and 0.22 + 7.1i along c."]}, "run_times": {"this_property": ["r²SCAN single point with independent-particle optics (10 atoms, 384 k-points, 192-point k-mesh for the optics, 176 bands, k·p interpolation between the k-points): 3.9 min on 4 vCPUs (Intel Xeon)."]}}